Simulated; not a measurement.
{"formula": "C16H13BrO2S", "space_group": "P-1", "property": "refractive index and optical absorption", "method": {"name": "r²SCAN+rVV10 by independent particles, moved to HSE06's gap, without excitons, local fields, phonons or spin–orbit coupling", "program": "dft", "known_error": "In our tests on three crystals of molecules or rare-gas atoms the refractive index was 6 to 9% too high, partly because their relaxed cells are denser than the measured ones."}, "notes": ["Local fields, which are strong in a molecule or a molecular ion, would lower the index most along its bonds, and can halve the birefringence, though they hardly changed a carbonate's.", "The onsets rest on HSE06's gap, which is too narrow in such crystals, and leave out excitons, which lower a real edge and so take back much of that error, or reverse it. In our two tests, that gap lay 0.3 and 0.4 eV above the measured edge of absorption.", "Coordinates of k are in the reciprocal axes of the conventional cell.", "The remaining notes are on the crystal's structure and ground state.", "In a crystal of molecules, the gap in r²SCAN+rVV10 was typically 35 to 45% narrower than by G₀W₀ in our tests."], "structure": {"cell": {"a": 7.697, "b": 8.165, "c": 12.027, "alpha": 76.94, "beta": 71.29, "gamma": 69.52}, "sites": [["C", "2i", 0.0753, 0.3879, 0.3354], ["C", "2i", 0.0883, 0.4031, 0.2158], ["C", "2i", 0.1391, 0.0246, 0.734], ["C", "2i", 0.1477, 0.22, 0.389], ["C", "2i", 0.1626, 0.9662, 0.847], ["C", "2i", 0.1722, 0.257, 0.1523], ["C", "2i", 0.1809, 0.2818, 0.0233], ["C", "2i", 0.23, 0.0704, 0.3302], ["C", "2i", 0.2352, -0.0032, 0.5225], ["C", "2i", 0.2436, 0.0897, 0.2096], ["C", "2i", 0.2566, 0.927, 0.6406], ["C", "2i", 0.2836, 0.9264, 0.4191], ["C", "2i", 0.3001, 0.8075, 0.8681], ["C", "2i", 0.3892, 0.3155, 0.6754], ["C", "2i", 0.3956, 0.7682, 0.6641], ["C", "2i", 0.4166, 0.7062, 0.778], ["H", "2i", 0.0176, 0.5016, 0.3827], ["H", "2i", 0.0271, 0.1453, 0.7181], ["H", "2i", 0.0352, 0.5326, 0.1692], ["H", "2i", 0.0395, 0.3005, 0.0117], ["H", "2i", 0.0729, 0.0442, 0.9177], ["H", "2i", 0.2254, 0.3978, 0.9762], ["H", "2i", 0.2821, 0.167, 0.9814], ["H", "2i", 0.3061, 0.9766, 0.1615], ["H", "2i", 0.3195, 0.4498, 0.6971], ["H", "2i", 0.3206, 0.2883, 0.618], ["H", "2i", 0.3866, 0.2201, 0.7552], ["H", "2i", 0.4932, 0.6934, 0.5927], ["H", "2i", 0.4736, 0.4159, 0.2062], ["O", "2i", 0.1533, 0.1762, 0.5048], ["O", "2i", 0.2764, 0.6794, 0.3139], ["S", "2i", 0.3641, 0.7001, 0.4026], ["Br", "2i", 0.3257, 0.7311, 0.025]], "relaxed_in": "r²SCAN+rVV10", "starting_structure": "a measured one from the Crystallography Open Database"}, "values": {"refractive_index_at_long_wavelengths": 1.91, "electronic_permittivity": 3.64, "refractive_index_at_589_nm": 2.01, "refractive_index_at_589_nm_by_polarisation": {"at 21° from a": 1.63, "at 35° from b": 1.96, "at 18° from c": 2.36}, "birefringence_at_long_wavelengths": 0.571, "birefringence_at_589_nm": 0.732, "abbe_number": 11, "onset_of_direct_absorption_at_1_per_μm_eV": 3.51, "onset_above_band_gap_eV": 0.11, "onset_of_direct_absorption_at_10_per_μm_eV": 3.55, "direct_absorption_at_589_nm_per_μm": 0, "efficiency_of_an_ideal_solar_cell_0.5_μm_thick_by_direct_absorption_percent": 1.3}, "ground_state": {"method": "r²SCAN+rVV10", "program": "dft", "energy_above_hull_meV_per_atom": 221, "magnetic_order": "none"}, "notes_on_the_results": {"notes": ["Every transition is moved up by 0.64 eV, which makes the least direct gap 3.40 eV, as in HSE06. That is also its band gap.", "The transition across r²SCAN+rVV10's least direct gap, at the zone-boundary point k = (0.5, 0.5, 0), is forbidden or nearly so: its Kane energy 2|p|²/m is under 0.01 eV. The first transition at that point whose mean Kane energy is 1 eV or more lies 0.14 eV higher.", "Some polarisation reaches 1 per μm at 3.50 eV, and at 3.93 eV all of them do, a spread of 0.43 eV. The first polarisation lies at 25° from c and the last at 24° from a, 86° apart.", "Up to 10 eV, the mean ε₂, smoothed by 0.1 eV, has peaks of 8.1 at 3.7 eV, 4.2 at 5.9 eV and 1.6 at 7.3 eV.", "The remaining notes are on the crystal's structure and ground state.", "Its volume ends 5% smaller than in the measured structure from which it began. The calculation leaves out thermal and zero-point expansion."]}, "run_times": {"this_property": ["HSE06 single point with band energies (66 atoms, 18 k-points, bands at 6 k-points): 46 s on 32 vCPUs (Intel Xeon).", "r²SCAN+rVV10 single point with independent-particle optics (66 atoms, 36 k-points, 262 bands, k·p interpolation between the k-points): 1.8 min on 16 vCPUs (Intel Xeon).", "r²SCAN+rVV10 single point with independent-particle optics (66 atoms, 36 k-points, 1 k-point for the optics, 93 empty bands): 56 s on 16 vCPUs (Intel Xeon).", "Together these used 68 vCPU-minutes."]}}